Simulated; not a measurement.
{"formula": "YScIn", "space_group": "I4mm", "property": "magnetic ordering temperature, exchange couplings and magnons", "method": {"name": "r²SCAN linear response, with a classical Monte Carlo", "program": "The DFT code and UppASD 6.0.2"}, "notes": ["The spins are turned slightly, with all the electrons free to relax, and the energy is mapped on E = −Σ J e·e over pairs of unit vectors, so a positive J favours parallel spins.", "The Curie–Weiss temperature is much rougher than an ordering temperature, and can have the wrong sign where couplings compete.", "A coupling's neighbours are the number of such pairs that an atom of its first site has, on average.", "The remaining notes are on the crystal's structure and ground state.", "r²SCAN can give a metal moments that are too large, or that the real one lacks, and can choose the wrong order."], "caution": "Some of these results are doubtful; see the notes after them.", "values": {"neel_temperature_K": 289, "mean_field_temperature_K": 507, "curie_weiss_temperature_K": 402, "model_keeps_the_order": true, "magnon_bandwidth_meV": 634, "fastest_magnon_speed_km_per_s": null, "slowest_magnon_speed_km_per_s": null, "mean_spins_with_what_they_induce_μB": {"Y": 0.7, "Sc": 0.78}, "chief_couplings": [{"pair": "Y–Sc", "distance_Å": 3.41, "neighbours": 4, "spins": "parallel", "J_meV": 27.9}, {"pair": "Y–Sc", "distance_Å": 3.66, "neighbours": 1, "spins": "opposed", "J_meV": 8.3}, {"pair": "Y–Sc", "distance_Å": 5.17, "neighbours": 4, "spins": "opposed", "J_meV": -3.0}, {"pair": "Y–Y", "distance_Å": 3.64, "neighbours": 4, "spins": "parallel", "J_meV": 12.9}, {"pair": "Y–Y", "distance_Å": 5.15, "neighbours": 4, "spins": "parallel", "J_meV": -6.3}, {"pair": "Y–Y", "distance_Å": 7.29, "neighbours": 4, "spins": "parallel", "J_meV": -3.3}, {"pair": "Sc–Sc", "distance_Å": 3.64, "neighbours": 4, "spins": "parallel", "J_meV": 8.4}]}, "structure": {"cell": {"a": 3.645, "c": 11.801}, "sites": [["Y", "2a", 0, 0, 0], ["Sc", "2a", 0, 0, 0.3104], ["In", "2a", 0, 0, 0.6718]], "relaxed_in": "r²SCAN", "starting_structure": "a calculated one from the Alexandria database"}, "ground_state": {"method": "r²SCAN", "program": "dft", "energy_above_hull_meV_per_atom": 99, "magnetic_order": "antiferromagnetic"}, "notes_on_the_results": {"notes": ["In this calculation it is a metal.", "All of one atom's couplings add up to: Y +127, Sc +135 meV. In such a sum each counts as positive where it favours this order. The model fades them out between 12 and 24 Å, and each sum is of the faded ones, though the chief couplings are given whole. In the model, parallel spins lie 13 meV per spin above this order, with the structure held.", "In the model this order is stable against every small turn, so no spiral, canting or other order lies lower.", "Moments this small change their size as they turn, which the model leaves out, so the temperatures may be wrong by a factor of two or more. Couplings that oppose this order cancel 38% of those that favour it. The Monte Carlo's figure is sensitive to errors in that share.", "The magnons are from linear spin-wave theory without anisotropy. The higher magnons would be broadened by the electrons' spin flips. The model holds these small moments at a fixed size, so its magnons may be far off.", "The response is on a k-mesh of 980 points, with a smearing of 0.1 eV.", "A metal's distant couplings converge slowly. In our test on 142 metals of up to 16 atoms, by the force theorem, a k-mesh 1.5 times as fine, with the couplings faded out by 36 Å, changed the mean-field temperature by a median 1%. It changed those stiffnesses and magnon speeds that we would give as values by a median 3%, and one in ten by over 14%, and it reversed the order's stability against small turns in 9 of the metals.", "With all its spins parallel, the crystal lies 6.3 meV per spin above this order in r²SCAN, which is far less than in the model. The long magnons' speed rests on that energy, so the model's, 22 to 33 km/s, isn't given as a value.", "The remaining notes are on the crystal's structure and ground state.", "The crystal's relaxation moved far from the starting structure.", "Another structure of this formula, one from Alexandria in space group P6_3/mmc, lies 81 meV per atom below the crystal."]}, "run_times": {"this_property": ["r²SCAN single point (6 atoms, 128 k-points, spin-polarised, light settings): 11 s on 4 vCPUs (Intel Xeon).", "r²SCAN single point with exchange couplings (6 atoms, 980 k-points, spin-polarised): 6.7 min on 16 vCPUs (AMD EPYC).", "UppASD, classical Heisenberg Monte Carlo temperature scan with the model's ground state and spin waves (4 spins and 2,944 couplings per cell, supercells of some thousands of spins): 5.3 min on 4 vCPUs (AMD EPYC).", "Together these used 2.1 vCPU-hours."]}}